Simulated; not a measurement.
{"series": "The ions of M(CO)(N2), in the gas", "what_changes": "the central atom, M", "about": "These values are gathered from the members' own records, and the series may have further members that aren't given here. A pair of members is compared in the methods that have both. The methods disagree on it if two put it in opposite orders, each by more than any stated margin, and it's otherwise too close to tell if one is within that margin. Signs are counted likewise. A percentage is null where the mean size is within the margin. Agreement between methods doesn't show that they're right.", "quantities": [{"quantity": "the vertical ionisation energy, in eV", "methods_and_checks": ["Single points in PySCF, in a triple-zeta basis with diffuse functions (quadruple zeta for CCSD(T)), on ωB97X-D3(BJ) structures, with a shared spin–orbit shift and, unless the value is vertical, zero-point energy. A member may never have been made. The check that follows covers only the members that are marked as within it. On 24 measured vertical ionisation energies of transition metals' compounds (d⁰ and d¹⁰ halides and oxides, metallocenes and two carbonyls), ωB97M-V is off by a mean of 0.22 eV (2.3%), which passes the limit of 5% that was set beforehand, as do its trends."], "members": [{"member": "Mo(CO)(N2)", "note": "It's within the check. The methods disagree on the spin of Mo(CO)(N2): the triplet is lower in B2GP-PLYP-D3(BJ), by up to 0.09 eV. The relaxed Mo(CO)(N2) is taken as the quintet in every method.", "ωB97M-V": 6.41, "PBE0-D3(BJ)": 6.76, "r²SCAN-D4": 6.94, "B2GP-PLYP-D3(BJ)": 6.48, "CCSD(T)": 6.44}, {"member": "W(CO)(N2)", "note": "The methods disagree on the spin of W(CO)(N2): the triplet is lower in B2GP-PLYP-D3(BJ), by up to 0.25 eV. The relaxed W(CO)(N2) is taken as the quintet in every method.", "ωB97M-V": 6.54, "PBE0-D3(BJ)": 6.93, "r²SCAN-D4": 7.11, "B2GP-PLYP-D3(BJ)": 6.63, "CCSD(T)": 6.64}, {"member": "Ru(CO)(N2)", "ωB97M-V": 7.48, "PBE0-D3(BJ)": 7.63, "r²SCAN-D4": 7.84, "B2GP-PLYP-D3(BJ)": 7.68, "CCSD(T)": 7.45}, {"member": "Rh(CO)(N2)", "ωB97M-V": 7.67, "PBE0-D3(BJ)": 7.72, "r²SCAN-D4": 7.84, "B2GP-PLYP-D3(BJ)": 7.92, "CCSD(T)": 7.77}, {"member": "Ir(CO)(N2)", "ωB97M-V": 8.22, "PBE0-D3(BJ)": 8.34, "r²SCAN-D4": 8.49, "B2GP-PLYP-D3(BJ)": 8.5, "CCSD(T)": 8.4}, {"member": "Ni(CO)(N2)", "note": "ωB97M-V is 0.53 eV from CCSD(T) for this value, so the main value is unsure. CCSD(T) is unsure, since its triples move it by 0.95 eV for this value. Its own record has more doubts.", "ωB97M-V": 7.3, "PBE0-D3(BJ)": 7.48, "r²SCAN-D4": 8.07, "B2GP-PLYP-D3(BJ)": 8.86, "CCSD(T)": 7.83}], "agreement": {"margin": 0.05, "all methods": {"on_each_member's_sign": {"agree": 6, "disagree": 0}, "on_each_pair's_order": {"agree": 11, "disagree": 3, "too_close_to_tell": 1}}, "PBE0-D3(BJ) against ωB97M-V": {"on_each_member's_sign": {"agree": 6, "disagree": 0}, "on_each_pair's_order": {"agree": 15, "disagree": 0}, "mean_difference": 0.207, "mean_absolute_difference_as_percent_of_the_mean_size": 2.8, "mean_absolute_difference_in_changes_between_members_as_percent_of_their_mean_size": 19.2}, "r²SCAN-D4 against ωB97M-V": {"on_each_member's_sign": {"agree": 6, "disagree": 0}, "on_each_pair's_order": {"agree": 12, "disagree": 2, "too_close_to_tell": 1}, "mean_difference": 0.445, "mean_absolute_difference_as_percent_of_the_mean_size": 6.1, "mean_absolute_difference_in_changes_between_members_as_percent_of_their_mean_size": 32.3}, "B2GP-PLYP-D3(BJ) against ωB97M-V": {"on_each_member's_sign": {"agree": 6, "disagree": 0}, "on_each_pair's_order": {"agree": 12, "disagree": 3}, "mean_difference": 0.408, "mean_absolute_difference_as_percent_of_the_mean_size": 5.6, "mean_absolute_difference_in_changes_between_members_as_percent_of_their_mean_size": 63.9}, "CCSD(T) against ωB97M-V": {"on_each_member's_sign": {"agree": 6, "disagree": 0}, "on_each_pair's_order": {"agree": 13, "disagree": 2}, "mean_difference": 0.152, "mean_absolute_difference_as_percent_of_the_mean_size": 2.2, "mean_absolute_difference_in_changes_between_members_as_percent_of_their_mean_size": 25.8}}}, {"quantity": "the adiabatic ionisation energy, in eV", "methods_and_checks": ["Single points in PySCF, in a triple-zeta basis with diffuse functions (quadruple zeta for CCSD(T)), on ωB97X-D3(BJ) structures, with a shared spin–orbit shift and, unless the value is vertical, zero-point energy. A member may never have been made. Each ion has the lowest form that any start reached. Other isomers weren't searched for, and may lie lower. The check that follows covers only the members that are marked as within it. On 23 measured adiabatic ionisation energies of transition metals' compounds (small oxides, carbonyls, Cp compounds and three monofluorides), ωB97M-V is off by a mean of 0.22 eV (2.9%), which passes the limit of 5% that was set beforehand, as do its trends."], "members": [{"member": "Mo(CO)(N2)", "note": "The methods disagree on the spin of Mo(CO)(N2): the triplet is lower in B2GP-PLYP-D3(BJ), by up to 0.09 eV. The relaxed Mo(CO)(N2) is taken as the quintet in every method.", "ωB97M-V": 6.04, "PBE0-D3(BJ)": 6.5, "r²SCAN-D4": 6.74, "B2GP-PLYP-D3(BJ)": 6.19, "CCSD(T)": 6.14}, {"member": "W(CO)(N2)", "note": "The methods disagree on the spin of W(CO)(N2): the triplet is lower in B2GP-PLYP-D3(BJ), by up to 0.25 eV. The relaxed W(CO)(N2) is taken as the quintet in every method.", "ωB97M-V": 6.35, "PBE0-D3(BJ)": 6.82, "r²SCAN-D4": 7.07, "B2GP-PLYP-D3(BJ)": 6.49, "CCSD(T)": 6.47}, {"member": "Ru(CO)(N2)", "ωB97M-V": 7.26, "PBE0-D3(BJ)": 7.53, "r²SCAN-D4": 7.8, "B2GP-PLYP-D3(BJ)": 7.57, "CCSD(T)": 7.34}, {"member": "Rh(CO)(N2)", "ωB97M-V": 7.52, "PBE0-D3(BJ)": 7.66, "r²SCAN-D4": 7.86, "B2GP-PLYP-D3(BJ)": 7.87, "CCSD(T)": 7.7}, {"member": "Ir(CO)(N2)", "ωB97M-V": 8.13, "PBE0-D3(BJ)": 8.32, "r²SCAN-D4": 8.52, "B2GP-PLYP-D3(BJ)": 8.49, "CCSD(T)": 8.36}, {"member": "Ni(CO)(N2)", "note": "ωB97M-V is 0.67 eV from CCSD(T) for this value, so the main value is unsure. CCSD(T) is unsure, since its triples move it by 1.10 eV for this value. Its own record has more doubts.", "ωB97M-V": 7.02, "PBE0-D3(BJ)": 7.32, "r²SCAN-D4": 8.08, "B2GP-PLYP-D3(BJ)": 8.73, "CCSD(T)": 7.7}], "agreement": {"margin": 0.05, "all methods": {"on_each_member's_sign": {"agree": 6, "disagree": 0}, "on_each_pair's_order": {"agree": 12, "disagree": 3}}, "PBE0-D3(BJ) against ωB97M-V": {"on_each_member's_sign": {"agree": 6, "disagree": 0}, "on_each_pair's_order": {"agree": 15, "disagree": 0}, "mean_difference": 0.305, "mean_absolute_difference_as_percent_of_the_mean_size": 4.3, "mean_absolute_difference_in_changes_between_members_as_percent_of_their_mean_size": 17.5}, "r²SCAN-D4 against ωB97M-V": {"on_each_member's_sign": {"agree": 6, "disagree": 0}, "on_each_pair's_order": {"agree": 13, "disagree": 2}, "mean_difference": 0.625, "mean_absolute_difference_as_percent_of_the_mean_size": 8.9, "mean_absolute_difference_in_changes_between_members_as_percent_of_their_mean_size": 33.5}, "B2GP-PLYP-D3(BJ) against ωB97M-V": {"on_each_member's_sign": {"agree": 6, "disagree": 0}, "on_each_pair's_order": {"agree": 12, "disagree": 3}, "mean_difference": 0.503, "mean_absolute_difference_as_percent_of_the_mean_size": 7.1, "mean_absolute_difference_in_changes_between_members_as_percent_of_their_mean_size": 60.0}, "CCSD(T) against ωB97M-V": {"on_each_member's_sign": {"agree": 6, "disagree": 0}, "on_each_pair's_order": {"agree": 13, "disagree": 1, "too_close_to_tell": 1}, "mean_difference": 0.232, "mean_absolute_difference_as_percent_of_the_mean_size": 3.3, "mean_absolute_difference_in_changes_between_members_as_percent_of_their_mean_size": 24.3}}}, {"quantity": "the adiabatic electron affinity, in eV", "methods_and_checks": ["Single points in PySCF, in a triple-zeta basis with diffuse functions (quadruple zeta for CCSD(T)), on ωB97X-D3(BJ) structures, with a shared spin–orbit shift and, unless the value is vertical, zero-point energy. A member may never have been made. Each ion has the lowest form that any start reached. Other isomers weren't searched for, and may lie lower. The check that follows covers only the members that are marked as within it. On 36 measured adiabatic electron affinities of transition metals' compounds (mostly oxides and carbonyls, with only two halides), ωB97M-V is off by a mean of 0.20 eV (9.8%), which passes the limit of 12% that was set beforehand, as do its trends."], "members": [{"member": "Mo(CO)(N2)", "note": "The methods disagree on the spin of Mo(CO)(N2): the triplet is lower in B2GP-PLYP-D3(BJ), by up to 0.09 eV. The relaxed Mo(CO)(N2) is taken as the quintet in every method. The methods disagree on the spin of Mo(CO)(N2)⁻: the doublet is lower in B2GP-PLYP-D3(BJ), by up to 0.51 eV. The relaxed Mo(CO)(N2)⁻ is taken as the quartet in every method. Its own record has more doubts.", "ωB97M-V": 0.78, "PBE0-D3(BJ)": 1.24, "r²SCAN-D4": 1.51, "B2GP-PLYP-D3(BJ)": 0.66, "CCSD(T)": 1.08}, {"member": "W(CO)(N2)", "note": "The methods disagree on the spin of W(CO)(N2): the triplet is lower in B2GP-PLYP-D3(BJ), by up to 0.25 eV. The relaxed W(CO)(N2) is taken as the quintet in every method. In B2GP-PLYP-D3(BJ) the adiabatic affinity is above the vertical detachment energy, by up to 0.25 eV in electronic energy, which a method's own lowest structures and states couldn't give. These are single points on ωB97X-D3(BJ)'s, so at least one of the two values is poor there. Its own record has more doubts.", "ωB97M-V": 1.49, "PBE0-D3(BJ)": 1.55, "r²SCAN-D4": 1.66, "B2GP-PLYP-D3(BJ)": 1.99, "CCSD(T)": 1.83}, {"member": "Ru(CO)(N2)", "note": "ωB97M-V is 0.46 eV from CCSD(T) for this value, so the main value is unsure.", "ωB97M-V": 1.06, "PBE0-D3(BJ)": 1.24, "r²SCAN-D4": 1.44, "B2GP-PLYP-D3(BJ)": 1.6, "CCSD(T)": 1.51}, {"member": "Rh(CO)(N2)", "note": "ωB97M-V is 0.56 eV from CCSD(T) for this value, so the main value is unsure. CCSD(T) is unsure, since its triples move it by 0.70 eV for this value.", "ωB97M-V": 1.13, "PBE0-D3(BJ)": 1.6, "r²SCAN-D4": 1.98, "B2GP-PLYP-D3(BJ)": 2.06, "CCSD(T)": 1.7}, {"member": "Ir(CO)(N2)", "note": "ωB97M-V is 0.57 eV from CCSD(T) for this value, so the main value is unsure. The spin–orbit shift, which is only rough for a transition metal's ions, is 0.30 eV for this value.", "ωB97M-V": 1.07, "PBE0-D3(BJ)": 1.57, "r²SCAN-D4": 1.83, "B2GP-PLYP-D3(BJ)": 1.89, "CCSD(T)": 1.64}, {"member": "Ni(CO)(N2)", "note": "The double hybrid lies 1.81 eV outside the other functionals' range for this value. Either side may be wrong, as where one determinant describes a species badly. In the reference determinant of CCSD(T), Ni(CO)(N2)⁻ is a mixture of spins (⟨S²⟩ is 1.18, against 0.75 for a pure doublet), which makes CCSD(T) and B2GP-PLYP-D3(BJ) less sure.", "ωB97M-V": 0.27, "PBE0-D3(BJ)": 0.54, "r²SCAN-D4": 0.77, "B2GP-PLYP-D3(BJ)": -1.54, "CCSD(T)": 0.14}], "agreement": {"margin": 0.05, "all methods": {"on_each_member's_sign": {"agree": 5, "disagree": 1}, "on_each_pair's_order": {"agree": 10, "disagree": 3, "too_close_to_tell": 2}}, "PBE0-D3(BJ) against ωB97M-V": {"on_each_member's_sign": {"agree": 6, "disagree": 0}, "on_each_pair's_order": {"agree": 10, "disagree": 0, "too_close_to_tell": 5}, "mean_difference": 0.323, "mean_absolute_difference_as_percent_of_the_mean_size": 33.4, "mean_absolute_difference_in_changes_between_members_as_percent_of_their_mean_size": 45.5}, "r²SCAN-D4 against ωB97M-V": {"on_each_member's_sign": {"agree": 6, "disagree": 0}, "on_each_pair's_order": {"agree": 11, "disagree": 3, "too_close_to_tell": 1}, "mean_difference": 0.565, "mean_absolute_difference_as_percent_of_the_mean_size": 58.4, "mean_absolute_difference_in_changes_between_members_as_percent_of_their_mean_size": 66.6}, "B2GP-PLYP-D3(BJ) against ωB97M-V": {"on_each_member's_sign": {"agree": 5, "disagree": 1}, "on_each_pair's_order": {"agree": 13, "disagree": 1, "too_close_to_tell": 1}, "mean_difference": 0.143, "mean_absolute_difference_as_percent_of_the_mean_size": 81.4, "mean_absolute_difference_in_changes_between_members_as_percent_of_their_mean_size": 231.3}, "CCSD(T) against ωB97M-V": {"on_each_member's_sign": {"agree": 6, "disagree": 0}, "on_each_pair's_order": {"agree": 14, "disagree": 0, "too_close_to_tell": 1}, "mean_difference": 0.35, "mean_absolute_difference_as_percent_of_the_mean_size": 40.7, "mean_absolute_difference_in_changes_between_members_as_percent_of_their_mean_size": 61.7}}}, {"quantity": "the peak of the total cross section for ionisation by electrons, in Å²", "methods_and_checks": ["The binary-encounter-Bethe (BEB) model, on PySCF's Hartree–Fock orbitals with its threshold moved to DFT's ionisation energy, or on G₀W₀'s levels from ωB97X-D3(BJ). Both have core potentials beyond Ne. On 1 measured peak cross section of a transition metal's compound, BEB on Hartree–Fock's levels is off by 0.30 Å² (2.0%), but that is too few to judge."], "members": [{"member": "Mo(CO)(N2)", "note": "The methods disagree on the spin of Mo(CO)(N2): the triplet is lower in B2GP-PLYP-D3(BJ), by up to 0.09 eV. The relaxed Mo(CO)(N2) is taken as the quintet in every method.", "BEB on Hartree–Fock's levels": 11.1, "BEB on G₀W₀'s levels": 13.8}, {"member": "W(CO)(N2)", "note": "The methods disagree on the spin of W(CO)(N2): the triplet is lower in B2GP-PLYP-D3(BJ), by up to 0.25 eV. The relaxed W(CO)(N2) is taken as the quintet in every method.", "BEB on Hartree–Fock's levels": 11.4, "BEB on G₀W₀'s levels": 14.0}, {"member": "Ru(CO)(N2)", "BEB on Hartree–Fock's levels": 11.7, "BEB on G₀W₀'s levels": 13.7}, {"member": "Rh(CO)(N2)", "BEB on Hartree–Fock's levels": 10.9, "BEB on G₀W₀'s levels": 13.0}, {"member": "Ir(CO)(N2)", "BEB on Hartree–Fock's levels": 11.4, "BEB on G₀W₀'s levels": 13.5}, {"member": "Ni(CO)(N2)", "BEB on Hartree–Fock's levels": 8.8, "BEB on G₀W₀'s levels": 11.2}], "agreement": {"BEB on G₀W₀'s levels against BEB on Hartree–Fock's levels": {"on_each_member's_sign": {"agree": 6, "disagree": 0}, "on_each_pair's_order": {"agree": 11, "disagree": 3, "too_close_to_tell": 1}, "mean_difference": 2.32, "mean_absolute_difference_as_percent_of_the_mean_size": 21.3, "mean_absolute_difference_in_changes_between_members_as_percent_of_their_mean_size": 32.5}}}, {"quantity": "the mean static electronic polarisability, in Å³", "methods_and_checks": ["ωB97M-V without its VV10 term, in PySCF, with all electrons in x2c-TZVPPall and diffuse functions. The polarisability is the electronic part alone, from the dipole in small static fields. The check that follows covers only the members that are marked as within it. On 16 measured polarisabilities (of hydrides, halides, three metallocenes and OsO4), ωB97M-V is off by a mean of 0.31 Å³ (3.6%), which passes the limit of 6% that was set beforehand, as do its trends."], "members": [{"member": "Mo(CO)(N2)", "note": "The methods disagree on the spin of Mo(CO)(N2): the triplet is lower in B2GP-PLYP-D3(BJ), by up to 0.09 eV. The relaxed Mo(CO)(N2) is taken as the quintet in every method.", "ωB97M-V": 16.5}, {"member": "W(CO)(N2)", "note": "The methods disagree on the spin of W(CO)(N2): the triplet is lower in B2GP-PLYP-D3(BJ), by up to 0.25 eV. The relaxed W(CO)(N2) is taken as the quintet in every method.", "ωB97M-V": 16.4}, {"member": "Ru(CO)(N2)", "ωB97M-V": 11.6}, {"member": "Rh(CO)(N2)", "ωB97M-V": 11.0}, {"member": "Ir(CO)(N2)", "ωB97M-V": 11.4}, {"member": "Ni(CO)(N2)", "ωB97M-V": 9.82}]}]}